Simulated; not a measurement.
{"title": "Diffusion of B through Ta₂N, as an interstitial", "series": ["B in conducting nitrides, between the sites", "Light impurities in Ta₂N, between the sites"], "method": "Plane-wave PAW DFT in VASP 6.6.1, in a neutral periodic cell of the ideal crystal, of fixed size, with no spin–orbit coupling. The supercells have no spin, though PBEsol tested the guest's main structures for a moment. The learned potentials PET-OMat-S 1.0 and PET-MAD-S 1.6 proposed structures and shaped the optimiser's steps, and give none of the values. r²SCAN relaxed them with quicker settings: a coarse 2×2×2 k-mesh, a smearing of 0.2 eV, a cutoff of 400 eV, and softer PAW datasets, some with fewer semicore shells. Those also gave the guest's force constants, by central differences with the host held still. Its final energies are single points at 500 eV, with the recommended or harder datasets, on a 5×5×5 mesh in the coarse mesh's density (Harris's energy), extrapolated from a smearing of 0.1 eV to none. For those each structure was given any symmetry that it had within 0.1 Å, and stretched to those datasets' lattice, which was relaxed at 800 eV. r²SCAN+rVV10, PBEsol and RPBE gave single points at those structures on the coarse mesh, stretched to each one's own lattice (for r²SCAN+rVV10 only to first order, by the pressure), and take r²SCAN's correction for the mesh and its force constants. Each relaxed its own gases and elements.", "search": "Between them the potentials found 60 forms and tried 253 paths. r²SCAN's runs on those that could matter numbered 61 for single points, 5 for relaxations and 6 for searches for saddles. Each new saddle that converged was followed down to its ends. Twenty random cases were searched again, harder and from another seed but with the same potentials. They gave no path that was over 0.02 eV (1%) lower. The guest may push out a host atom that stays near, but the crystal has no other defect. In a real film, grain boundaries are often much faster than the lattice.", "definitions": "A migration barrier is the highest saddle of the lowest path found on which the guest can travel without end in those directions, over its lowest form. Directions are on the conventional cell's three axes. The diffusivity is a lone interstitial's, from harmonic transition-state theory for each hop found, summed over the crystal's network of them. It counts only the guest's own vibrations, and leaves out the host's, tunnelling, recrossing, expansion, melting and changes of phase. The theory fails where a barrier is under a few kT, and an error of 0.1 eV is 0.75 decades at 400 °C. The activation energy and D₀ are those of the tangent to ln D against 1/kT. The permeability is the interstitials' steady flux times a film's thickness, with 1 bar of each named gas on one side and no guest on the other. It assumes a dilute solution, surfaces in equilibrium with the gases, and that no compound of the guest forms, so under a reactive gas it's only a coefficient, to be scaled down to the guest's real activity. A relaxation volume is the defect's swelling of the crystal at a fixed shape: the rise in the cell's pressure times its volume, over the bulk modulus for an even scaling of the perfect crystal. A free crystal's can differ much where the crystal is anisotropic or its atoms shift under pressure, and a small one even in sign. The strain energy is roughly what the even swelling would release, and hasn't been taken off.", "known_errors": "The main method was set against measurements of B, C, N or O in compounds: 1 of its activation energies was off by 8% (0.17 eV too high). That had too few cases for a verdict. Any other quantity here is unchecked. In tests, a still finer mesh moved barriers by up to 0.04 eV (3%) in eight cases, harder datasets at 600 eV by up to 0.01 eV (1%) in six, and a self-consistent density by as much in five. The fine mesh's own correction can be 0.2 eV (about 10%), so the path that the coarse one chose may not be quite the lowest. The cell's size wasn't tested. Relaxation volumes come from the coarse mesh, and were up to 12% off for five interstitials, and probably about 20% for copper's vacancy, though one doubtful test gave 50%. A hop that seemed to lie well under the highest had only one single point, which can miss its top.", "doubts": ["Some of these results are doubtful; see the notes after them."], "host": {"name": "Ta₂N", "structure": "ε-Fe₂N type, a hexagonal metal with half its octahedral holes filled", "space_group": "P-31m (162)", "r²SCAN lattice constants, Å": [5.297, 5.297, 4.936], "r²SCAN bulk modulus, under a uniform stretch with no relaxation, GPa": 302, "supercell": "108 sites, about 12 Å or more from their images", "formation energy, eV per atom": {"r²SCAN": -1.01, "r²SCAN+rVV10": -1.06, "PBEsol": -1.05, "RPBE": -0.78}, "r²SCAN mean Bader charges, e": {"Ta": 0.9, "N": -1.81}}, "traps": "In r²SCAN, the N vacancy binds this guest by 2.19 eV. Such traps lower the effective diffusivity, but not the steady permeation by interstitials.", "values": {"migration barrier within the (0 0 1) plane, eV": {"static": {"r²SCAN": 3.0, "r²SCAN+rVV10": 3.01, "PBEsol": 2.96, "RPBE": 2.86}, "with zero-point energies": {"r²SCAN": 2.96, "r²SCAN+rVV10": 2.97, "PBEsol": 2.92, "RPBE": 2.81}}, "migration barrier in all three dimensions, eV": {"static": {"r²SCAN": 3.58, "r²SCAN+rVV10": 3.61, "PBEsol": 3.5, "RPBE": 3.4}, "with zero-point energies": {"r²SCAN": 3.53, "r²SCAN+rVV10": 3.55, "PBEsol": 3.45, "RPBE": 3.34}}, "agreement": "r²SCAN, r²SCAN+rVV10, PBEsol and RPBE put the lowest static barrier from 2.86 to 3.01 eV, a spread of 5% of r²SCAN's value.", "diffusivity in the fastest direction": {"direction, in r²SCAN at 400 °C": "within the (0 0 1) plane", "log₁₀ D, with D in m²/s": {"100 °C": {"r²SCAN": -47.1, "r²SCAN+rVV10": -47.2, "PBEsol": -46.5, "RPBE": -45.1}, "400 °C": {"r²SCAN": -29.1, "r²SCAN+rVV10": -29.2, "PBEsol": -28.8, "RPBE": -28.0}, "800 °C": {"r²SCAN": -20.8, "r²SCAN+rVV10": -20.8, "PBEsol": -20.6, "RPBE": -20.1}}, "activation energy at 400 °C, eV": {"r²SCAN": 2.98, "r²SCAN+rVV10": 2.99, "PBEsol": 2.94, "RPBE": 2.84}, "log₁₀ D₀ at 400 °C, with D₀ in m²/s": {"r²SCAN": -6.8, "r²SCAN+rVV10": -6.8, "PBEsol": -6.8, "RPBE": -6.8}}, "diffusivity in the slowest direction": {"direction, in r²SCAN at 400 °C": "along [0 0 1]", "log₁₀ D, with D in m²/s": {"100 °C": {"r²SCAN": -53.9, "r²SCAN+rVV10": -54.2, "PBEsol": -52.8, "RPBE": -51.4}, "400 °C": {"r²SCAN": -32.5, "r²SCAN+rVV10": -32.7, "PBEsol": -31.9, "RPBE": -31.1}, "800 °C": {"r²SCAN": -22.6, "r²SCAN+rVV10": -22.7, "PBEsol": -22.3, "RPBE": -21.7}}, "activation energy at 400 °C, eV": {"r²SCAN": 3.56, "r²SCAN+rVV10": 3.58, "PBEsol": 3.47, "RPBE": 3.37}, "log₁₀ D₀ at 400 °C, with D₀ in m²/s": {"r²SCAN": -5.8, "r²SCAN+rVV10": -5.8, "PBEsol": -5.9, "RPBE": -5.8}}, "log₁₀ of the permeability in the fastest direction, in atoms m⁻¹ s⁻¹": {"under B₂H₆ and H₂": {"100 °C": {"r²SCAN": -13.8, "r²SCAN+rVV10": -12.7, "PBEsol": -13.6, "RPBE": -13.1}, "400 °C": {"r²SCAN": 4.5, "r²SCAN+rVV10": 5.1, "PBEsol": 4.6, "RPBE": 4.9}, "800 °C": {"r²SCAN": 13.1, "r²SCAN+rVV10": 13.5, "PBEsol": 13.1, "RPBE": 13.3}}}}, "the lowest form, in r²SCAN": {"form": "The guest is on a site of N, 0.02 Å from its centre. An atom of N (4.0 Å from the guest) lies off the sites, or shares one.", "guest's nearest atoms' distances, Å": {"Ta": [2.18, 2.18, 2.2, 2.2, 2.2, 2.2]}, "guest's Bader charge, e": -1.76, "guest's Bader volume, Å³": 11.0, "quanta of the guest's vibrations, meV": [90, 90, 94], "relaxation volume, Å³": 6.2, "strain energy of the fixed cell, eV": 0.03, "atoms around the guest (x y z from it, Å)": "Ta 1.78 0.05 -1.25; Ta -1.81 0.03 1.22; Ta 0.85 -1.56 1.29; Ta 0.92 1.51 1.30; Ta -0.92 1.51 -1.30; Ta -0.86 -1.58 -1.27; N 2.65 1.55 0.02; N -0.01 -3.08 0.02; N -2.68 1.54 -0.10"}, "the highest saddle for travel within the (0 0 1) plane, in r²SCAN": {"on a hop in which": "the guest moves 3.06 Å", "form": "The guest lies 1.5 Å from the nearest site, which is one of Ta.", "guest's nearest atoms' distances, Å": {"Ta": [2.0, 2.0, 2.5, 2.5, 2.5, 2.5]}, "guest's Bader charge, e": -1.23, "guest's Bader volume, Å³": 10.8, "quanta of the guest's vibrations across the path, meV": [64, 128], "relaxation volume, Å³": 7.5, "strain energy of the fixed cell, eV": 0.04, "atoms around the guest (x y z from it, Å)": "Ta 0.62 -1.07 1.58; Ta -0.62 1.07 -1.58; Ta 0.45 2.16 1.16; Ta 2.10 -0.70 -1.16; Ta -2.10 0.70 1.16; Ta -0.45 -2.16 -1.16; N 1.36 -2.35 0.03; N -1.36 2.35 -0.03; N -1.35 -0.74 -2.54; N 1.35 0.74 2.54; N -1.32 -0.80 2.54; N 1.32 0.80 -2.54; Ta -3.09 -0.75 -1.24; Ta 3.09 0.75 1.24; Ta 2.19 2.30 -1.24; Ta -2.19 -2.30 1.24"}, "the highest saddle for travel in all three dimensions, in r²SCAN": {"on a hop in which": "the guest moves 2.23 Å", "form": "The guest lies 1.46 Å from the nearest site, which is one of N. Site with no atom of its own within 0.7 Å: N (1.5 Å from the guest). An atom of N (3.7 Å from the guest) lies off the sites, or shares one.", "guest's nearest atoms' distances, Å": {"Ta": [2.01, 2.02, 2.36, 2.56, 2.57]}, "guest's Bader charge, e": -1.22, "guest's Bader volume, Å³": 11.2, "quanta of the guest's vibrations across the path, meV": [38, 124], "relaxation volume, Å³": 8.8, "strain energy of the fixed cell, eV": 0.05, "atoms around the guest (x y z from it, Å)": "Ta 1.81 0.87 0.16; Ta -1.69 -1.11 -0.14; Ta -1.16 2.05 0.05; Ta 0.53 -0.87 -2.34; Ta 0.53 -0.87 2.36; Ta 1.35 -2.34 0.02; N -0.40 -2.48 -1.23; N 2.40 -0.90 1.28; Ta 0.56 2.15 -2.40; Ta -2.14 0.59 2.41; Ta -2.13 0.63 -2.44; Ta 0.53 2.19 2.48"}, "path": {"about": "These hops can be repeated without end, with any steps between forms that differ by under 0.35 Å, which are taken to have no barrier and aren't listed. Energies here are r²SCAN's with the quicker settings, which can be 0.1 eV or more off, over form A, which is the lowest. A form with no energy wasn't fully relaxed in DFT, and its shape may be a learned potential's. A is in none of these hops, so the barrier includes their forms' height over it, and reaching them from A may cost more.", "forms": {"A": {"energy, eV": 0.0, "form": "The guest is on a site of N, 0.02 Å from its centre. An atom of N (4.0 Å from the guest) lies off the sites, or shares one.", "guest's nearest atoms' distances, Å": {"Ta": [2.18, 2.18, 2.2, 2.2, 2.2, 2.2]}}, "B": {"energy, eV": 0.18, "form": "The guest lies 2.14 Å from the nearest site, which is one of Ta.", "guest's nearest atoms' distances, Å": {"Ta": [2.19, 2.19, 2.19, 2.19, 2.19, 2.19], "N": [2.61, 2.61]}}}, "hops": [{"from": "B", "to": "B", "in which": "the guest moves 3.06 Å", "top, eV": 3.04}]}, "notes_on_the_results": {"doubts": ["This crystal has empty places, and in the lowest interstitial at least one of its atoms has left its own site, which may take a high barrier. The values assume that such an atom stays near, though it may go off altogether and leave the guest with a vacancy. By the quicker settings, the guest in the undisturbed crystal lies about 0.2 eV higher, and would have a higher solution energy, a stronger binding to vacancies and perhaps a lower barrier, by up to that much."]}, "run_times": ["a perfect crystal, relaxed in r²SCAN in VASP, 4 runs (1 to 12 atoms): 60 to 1,404 s each on 32 vCPUs (AMD EPYC, Intel Xeon).", "a perfect crystal, relaxed in PBEsol in VASP, 3 runs (1 to 12 atoms): 65 to 1,198 s each on 32 vCPUs (Intel Xeon).", "a perfect crystal, relaxed in RPBE in VASP, 3 runs (1 to 12 atoms): 53 to 1,016 s each on 32 vCPUs (AMD EPYC, Intel Xeon).", "a perfect crystal, relaxed in r²SCAN+rVV10 in VASP, 3 runs (1 to 12 atoms): 73 to 1,318 s each on 32 vCPUs (AMD EPYC, Intel Xeon).", "a reference gas, relaxed in r²SCAN in VASP, with its vibrations, 3 runs (2 to 8 atoms): 197 to 926 s each on 16 vCPUs (AMD EPYC).", "a reference gas, relaxed in PBEsol in VASP, with its vibrations, 3 runs (2 to 8 atoms): 131 to 347 s each on 16 vCPUs (AMD EPYC).", "a reference gas, relaxed in RPBE in VASP, with its vibrations, 3 runs (2 to 8 atoms): 90 to 338 s each on 16 vCPUs (AMD EPYC).", "a reference gas, relaxed in r²SCAN+rVV10 in VASP, with its vibrations, 3 runs (2 to 8 atoms): 550 to 2,376 s each on 16 vCPUs (AMD EPYC).", "single points in r²SCAN and r²SCAN+rVV10 in VASP, with Bader charges by critic2, and r²SCAN's levels on the fine mesh, 7 runs (108 to 109 atoms): 2,813 to 10,221 s each on 32 vCPUs (AMD EPYC, Intel Xeon).", "a PBEsol single point in VASP, on the coarse mesh, 7 runs (108 to 109 atoms): 592 to 1,016 s each on 16 vCPUs (AMD EPYC, Intel Xeon).", "a RPBE single point in VASP, on the coarse mesh, 7 runs (108 to 109 atoms): 649 to 1,140 s each on 16 vCPUs (AMD EPYC, Intel Xeon).", "a search for forms and paths with the learned potential PET-OMat-S 1.0, which only proposes structures (109 atoms): 2,212 s on 8 vCPUs (AMD EPYC).", "a search for forms and paths with the learned potential PET-MAD-S 1.6, which only proposes structures (109 atoms): 3,061 s on 8 vCPUs (AMD EPYC).", "the choice of the next runs, with any further paths from the learned potential PET-OMat-S 1.0, 12 runs: 2 to 182 s each on 4 vCPUs (AMD EPYC, Intel Xeon).", "a r²SCAN single point in VASP, to screen a proposed structure, 61 runs (109 atoms): 410 to 1,049 s each on 16 vCPUs (AMD EPYC, Intel Xeon).", "a r²SCAN relaxation in VASP, with the guest's force constants, 5 runs (109 atoms): 1,170 to 2,094 s each on 32 vCPUs (AMD EPYC, Intel Xeon).", "a r²SCAN search for a saddle in VASP, with the guest's force constants and a descent to its ends, 6 runs (109 atoms): 1,066 to 10,565 s each on 32 vCPUs (AMD EPYC, Intel Xeon).", "PBEsol single points in VASP, with and without spin, 2 runs (109 atoms): 1,572 to 2,147 s each on 16 vCPUs (AMD EPYC, Intel Xeon)."]}